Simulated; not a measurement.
{"formula": "SrLuCuSeS2", "space_group": "Cmcm", "property": "electric field gradients and quadrupole couplings", "method": {"name": "r²SCAN", "program": "dft", "known_error": "In our tests on 74 crystals, 83 quadrupole couplings of various elements lay typically 10% from the measured ones, and within 25% four times in five, though small ones can be far off."}, "notes": ["The gradients are for atoms at rest. Vzz is the tensor's principal value of largest size. A coupling is the size of eQVzz/h, for the isotope's tabulated quadrupole moment Q (Stone, IAEA, INDC(NDS)-0833, 2021).", "Spin–orbit coupling is left out, which can move the gradients at and beside Lu. In our tests it moved some heavy elements' by next to nothing, and Bi's in Bi₂Se₃ by over half.", "The remaining notes are on the crystal's structure and ground state.", "r²SCAN puts Cu's and Ag's filled d levels too high, so such a compound's gap is typically 0.6 to 1.1 eV too narrow, and can close."], "caution": "Some of these results are doubtful; see the notes after them.", "structure": {"cell": {"a": 3.928, "b": 13.254, "c": 10.308}, "sites": [["Sr", "4c", 0, 0.238, 0.25], ["Lu", "4a", 0, 0, 0], ["Cu", "4c", 0, 0.5286, 0.25], ["Se", "4c", 0, 0.9164, 0.25], ["S", "8f", 0, 0.3702, 0.5683]], "relaxed_in": "r²SCAN", "starting_structure": "a calculated one from the Open Quantum Materials Database"}, "values": {"sites": {"Sr": {"Vzz_1e21_V_per_m2": 2.59, "asymmetry": 0.71, "isotope": "87Sr", "quadrupole_coupling_size_MHz": 19.1, "highest_NQR_line_MHz": 3.05}, "Lu": {"Vzz_1e21_V_per_m2": 5.06, "asymmetry": 0.89, "isotope": "175Lu", "quadrupole_coupling_size_MHz": 427, "highest_NQR_line_MHz": 83.7}, "Cu": {"Vzz_1e21_V_per_m2": 2.25, "asymmetry": 0.62, "Vzz_axis": "along a", "isotope": "63Cu", "quadrupole_coupling_size_MHz": 11.9, "highest_NQR_line_MHz": 6.35}, "Se": {"Vzz_1e21_V_per_m2": -6.1, "asymmetry": 0.23}, "S": {"Vzz_1e21_V_per_m2": 3.67, "asymmetry": 0.31, "isotope": "33S", "quadrupole_coupling_size_MHz": 6.16, "highest_NQR_line_MHz": 3.13}}}, "ground_state": {"method": "r²SCAN", "program": "dft", "energy_above_hull_meV_per_atom": 19, "magnetic_order": "none"}, "notes_on_the_results": {"notes": ["By Löwdin's projections, Cu's d orbitals hold 9.78 electrons, and dxy + dx²−y² − (dxz + dyz)/2 − dz² is −0.01, with z along the axis of Vzz. These counts move charge from anions to cations, so they compare only between sites with like neighbours, and to about 0.03 electron. A positive imbalance makes Vzz more positive, but uneven p orbitals, which aren't counted, often outweigh it.", "Where the asymmetry is near 1, Vzz's sign and axis say little."]}, "run_times": {"this_property": ["r²SCAN single point with electric field gradients (12 atoms, 180 k-points): 38 s on 4 vCPUs (Intel Xeon).", "r²SCAN single point (12 atoms, 180 k-points): 54 s on 4 vCPUs (Intel Xeon).", "Together these used 6.1 vCPU-minutes."]}}